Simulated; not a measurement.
{"material": "Pd(001) on ReO₃(110) (rhenium trioxide structure)", "family": "metal films on metallic oxides", "design": {"metal": "Pd(001)", "substrate": "ReO3(110)"}, "interface": "Pd(001) on ReO₃(110) (rhenium trioxide structure)", "metal_structure": "fcc", "model": "A clean film on a clean face, at 0 K. It is strained to a common cell with at least six of its atoms to a layer, and never to a smaller one or a multiple of that, even where the two lattices match, so it usually meets the face at many different sites. The work of adhesion is the work to part them, or twice the metal's surface energy if that is less. The contact angle follows from it by the Young–Dupré equation.", "method": "r²SCAN+rVV10 with PAW at 450 eV, in the DFT code. The learned potential PET-MAD searched for the face's reconstruction and the film's placing, and DFT relaxed the lowest that it found, with the ceramic's lower half held and the film's outer layers rigid. There is no dipole correction. The ceramic's surface energy is that of the lowest reconstruction that PET-MAD found in short searches of the face's smallest cell and of larger ones, by r²SCAN+rVV10, with its own PAW datasets and a smooth cutoff centred on 540 eV. It was relaxed on the slab's top, and the underside's share was taken off, so that the value is for a slab with it on both faces. A longer search might lower it. Each material's crystal, the ceramic's surface energy, the metal's and an insulator's band edges were calculated once beforehand, and aren't among this design's timed runs. The crystals and edges are from the DFT code, and a surface energy whose method isn't given above is from the DFT code.", "check_against_measurements": {"summary": "No measurement of wetting was found for these crystals, so the values are unchecked. On insulating oxides and halides, the same method's changes were 0.73 J/m² off, against 0.84 for predicting none.", "properties": {}}, "known_limit": "There is no Hubbard U, and no spin unless the metal is a magnet, so the oxide's metal ions at the cut face may be poorly described.", "warnings": ["This face is polar, so half of its outermost plane was moved to the slab's other side. A real one may be compensated otherwise."], "caution": "Some of these results are doubtful; see the notes after them.", "work_of_adhesion_J_per_m2": null, "work_to_part_J_per_m2": null, "work_to_part_before_sides_relax_J_per_m2": null, "work_to_part_by_PET_MAD_J_per_m2": null, "given_back_as_sides_relax_J_per_m2": null, "contact_angle_degrees": null, "metal_surface_energy_J_per_m2": 2.1, "ceramic_surface_energy_mean_of_both_faces_J_per_m2": 0.85, "first_layer_above_highest_ceramic_atom_angstrom": 1.58, "first_layer_to_nearest_ceramic_atom": {"Pd–O": {"least_angstrom": 2.09, "mean_angstrom": 2.4, "film_atoms": 8, "film_atoms_near_the_least": 6, "near_means_within_angstrom": 0.35}, "Pd–Re": {"least_angstrom": 3.42, "mean_angstrom": 3.73, "film_atoms": 8, "film_atoms_near_the_least": 4, "near_means_within_angstrom": 0.35}}, "in_the_top_angstrom_of_a_cell_of_the_bare_face": "1 O, for the reconstruction under the film", "area_angstrom2": 59.4, "film_principal_strains": [0.0194, -0.0389], "angle_as_laid_between_film_shortest_in_plane_bond_and_face_shortest_repeat_degrees": 0.0, "k_mesh": [5, 2, 1], "crystals": ["ReO₃ is indexed in Pm-3m, with a = 3.740 Å, as DFT relaxed it. It started from the Crystallography Open Database's entry 1010031, which PET-MAD relaxed first."], "structure_relaxed_by_PET_MAD": {"cell_angstrom": [[-5.29, 0.0, 0.0], [0.0, -11.221, 0.0], [0.0, 0.0, 29.783]], "elements": ["O", "O", "O", "Re", "Re", "Re", "O", "O", "O", "O", "O", "O", "O", "O", "O", "Re", "Re", "Re", "O", "O", "O", "O", "O", "O", "O", "O", "O", "Re", "Re", "Re", "O", "O", "O", "O", "O", "O", "O", "O", "O", "Re", "Re", "Re", "O", "O", "O", "O", "O", "O", "Pd", "Pd", "Pd", "Pd", "Pd", "Pd", "Pd", "Pd", "Pd", "Pd", "Pd", "Pd", "Pd", "Pd", "Pd", "Pd", "Pd", "Pd", "Pd", "Pd", "Pd", "Pd", "Pd", "Pd", "Pd", "Pd", "Pd", "Pd", "Pd", "Pd", "Pd", "Pd"], "positions_angstrom": [[-0.023, -7.48, 5.5], [-0.023, -3.739, 5.5], [-0.023, -11.22, 5.5], [-5.28, -7.484, 7.196], [-5.28, -3.743, 7.196], [-5.28, -0.003, 7.196], [-5.279, -5.611, 7.261], [-5.279, -1.871, 7.261], [-5.279, -9.351, 7.261], [-3.839, -7.48, 8.269], [-3.839, -3.74, 8.269], [-3.839, -11.221, 8.269], [-1.383, -7.48, 8.324], [-1.383, -3.74, 8.324], [-1.383, -11.221, 8.324], [-2.642, -7.48, 9.772], [-2.642, -3.74, 9.772], [-2.642, -11.221, 9.772], [-2.646, -5.61, 9.753], [-2.646, -1.87, 9.753], [-2.646, -9.35, 9.753], [-1.322, -7.481, 11.059], [-1.322, -3.74, 11.059], [-1.322, 0.0, 11.059], [-3.967, -7.481, 11.059], [-3.967, -3.74, 11.059], [-3.967, 0.0, 11.059], [-0.009, -7.485, 12.357], [-0.008, -3.74, 12.358], [0.014, -0.002, 12.362], [-5.301, -5.613, 12.407], [-5.283, -1.87, 12.393], [-5.282, -9.356, 12.393], [-4.05, -7.491, 13.817], [-4.05, -3.738, 13.817], [-4.014, -11.225, 13.832], [-1.294, -7.517, 13.792], [-1.294, -3.712, 13.791], [-1.267, -11.224, 13.802], [-2.682, -7.481, 14.962], [-2.682, -3.746, 14.962], [-2.595, -11.224, 14.986], [-2.62, -5.614, 14.951], [-2.647, -1.874, 15.033], [-2.65, -9.353, 15.032], [-3.073, -7.448, 16.715], [-3.079, -3.784, 16.715], [-2.144, -0.004, 16.736], [-4.389, -9.848, 18.405], [-4.428, -7.026, 18.344], [-4.427, -4.22, 18.344], [-4.388, -12.615, 18.404], [-7.02, -9.776, 18.347], [-7.023, -6.988, 18.329], [-7.022, -4.234, 18.327], [-7.018, -12.673, 18.347], [-5.721, -11.23, 20.361], [-5.742, -8.424, 20.331], [-5.73, -5.62, 20.276], [-5.742, -2.815, 20.332], [-3.068, -11.23, 20.366], [-3.088, -8.418, 20.363], [-3.084, -5.618, 20.369], [-3.089, -2.819, 20.362], [-4.408, -9.827, 22.337], [-4.408, -7.022, 22.337], [-4.408, -4.217, 22.337], [-4.408, -12.632, 22.337], [-7.053, -9.827, 22.337], [-7.053, -7.022, 22.337], [-7.053, -4.217, 22.337], [-7.053, -12.632, 22.337], [-5.731, -11.23, 24.283], [-5.731, -8.425, 24.283], [-5.731, -5.619, 24.283], [-5.731, -2.814, 24.283], [-3.086, -11.23, 24.283], [-3.086, -8.425, 24.283], [-3.086, -5.619, 24.283], [-3.086, -2.814, 24.283]]}, "structure_relaxed_by_DFT": {"cell_angstrom": [[-5.29, 0.0, 0.0], [0.0, -11.221, 0.0], [0.0, 0.0, 29.783]], "elements": ["O", "O", "O", "Re", "Re", "Re", "O", "O", "O", "O", "O", "O", "O", "O", "O", "Re", "Re", "Re", "O", "O", "O", "O", "O", "O", "O", "O", "O", "Re", "Re", "Re", "O", "O", "O", "O", "O", "O", "O", "O", "O", "Re", "Re", "Re", "O", "O", "O", "O", "O", "O", "Pd", "Pd", "Pd", "Pd", "Pd", "Pd", "Pd", "Pd", "Pd", "Pd", "Pd", "Pd", "Pd", "Pd", "Pd", "Pd", "Pd", "Pd", "Pd", "Pd", "Pd", "Pd", "Pd", "Pd", "Pd", "Pd", "Pd", "Pd", "Pd", "Pd", "Pd", "Pd"], "positions_angstrom": [[-0.023, -7.48, 5.5], [-0.023, -3.739, 5.5], [-0.023, -11.22, 5.5], [-5.28, -7.484, 7.196], [-5.28, -3.743, 7.196], [-5.28, -0.003, 7.196], [-5.279, -5.611, 7.261], [-5.279, -1.871, 7.261], [-5.279, -9.351, 7.261], [-3.839, -7.48, 8.269], [-3.839, -3.74, 8.269], [-3.839, -11.221, 8.269], [-1.383, -7.48, 8.324], [-1.383, -3.74, 8.324], [-1.383, -11.221, 8.324], [-2.642, -7.48, 9.772], [-2.642, -3.74, 9.772], [-2.642, -11.221, 9.772], [-2.646, -5.61, 9.753], [-2.646, -1.87, 9.753], [-2.646, -9.35, 9.753], [-1.322, -7.481, 11.059], [-1.322, -3.74, 11.059], [-1.322, 0.0, 11.059], [-3.967, -7.481, 11.059], [-3.967, -3.74, 11.059], [-3.967, 0.0, 11.059], [-0.012, -7.486, 12.358], [-0.011, -3.736, 12.357], [0.022, -0.0, 12.373], [-5.328, -5.611, 12.406], [-5.269, -1.868, 12.376], [-5.269, -9.354, 12.375], [-4.029, -7.459, 13.79], [-4.028, -3.766, 13.789], [-3.985, -11.22, 13.791], [-1.31, -7.583, 13.76], [-1.306, -3.641, 13.762], [-1.294, -11.221, 13.776], [-2.684, -7.478, 14.946], [-2.682, -3.746, 14.943], [-2.575, -11.222, 14.99], [-2.502, -5.612, 14.884], [-2.684, -1.88, 15.107], [-2.682, -9.344, 15.114], [-3.2, -7.322, 16.665], [-3.174, -3.898, 16.666], [-1.922, -0.006, 16.671], [-4.451, -9.848, 18.287], [-4.504, -7.028, 18.269], [-4.5, -4.179, 18.268], [-4.449, -12.591, 18.287], [-7.089, -9.784, 18.246], [-7.079, -7.026, 18.213], [-7.075, -4.225, 18.218], [-7.087, -12.676, 18.246], [-5.777, -11.226, 20.245], [-5.789, -8.41, 20.231], [-5.792, -5.616, 20.187], [-5.785, -2.821, 20.231], [-3.126, -11.224, 20.248], [-3.135, -8.428, 20.243], [-3.142, -5.615, 20.245], [-3.131, -2.8, 20.243], [-4.458, -9.823, 22.196], [-4.458, -7.018, 22.196], [-4.458, -4.212, 22.196], [-4.458, -12.628, 22.196], [-7.103, -9.823, 22.196], [-7.103, -7.018, 22.196], [-7.103, -4.212, 22.196], [-7.103, -12.628, 22.196], [-5.78, -11.226, 24.142], [-5.78, -8.42, 24.142], [-5.78, -5.615, 24.142], [-5.78, -2.81, 24.142], [-3.135, -11.226, 24.142], [-3.135, -8.42, 24.142], [-3.135, -5.615, 24.142], [-3.135, -2.81, 24.142]]}, "notes_on_the_results": {"warnings": ["The film wasn't laid on the reconstruction whose surface energy is given, but on a costlier one. On the lower one its height, its structure and any barrier could differ a good deal."], "why_null": "Values of work_of_adhesion_J_per_m2, work_to_part_J_per_m2, work_to_part_before_sides_relax_J_per_m2, work_to_part_by_PET_MAD_J_per_m2, given_back_as_sides_relax_J_per_m2 and contact_angle_degrees that aren't known to be sound are left out."}, "run_times": ["search of a film's placings with PET-MAD (80 atoms): 62 s on 16 vCPUs (Intel Xeon).", "r²SCAN+rVV10 relaxation of a slab, 5 runs (32 to 80 atoms): 31 to 261 s each on 16 vCPUs (AMD EPYC)."]}